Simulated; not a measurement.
{"defect": "a dangling bond on Si, backed by two Si and one Ge (a model of the Pb1 centre)", "passivant": "P in place of the Si", "place": "1.0 Å into the Si₀.₇₅Ge₀.₂₅ from interface 1, strained Si₀.₇₅Ge₀.₂₅(001) under SiO₂", "stack": "SiO₂ on strained Si₀.₇₅Ge₀.₂₅(001)", "series": ["one dangling bond's passivants (at H109, a dangling bond on Si, backed by two Si and one Ge (a model of the Pb1 centre)) in a stack of SiO₂ on strained Si₀.₇₅Ge₀.₂₅(001), by the passivant", "P in place of the Si on the dangling bonds in a stack of SiO₂ on strained Si₀.₇₅Ge₀.₂₅(001)"], "model": "The clean cell has 208 atoms and is 10.9 × 10.9 Å in the plane. It repeats 18 Å of Si₀.₇₅Ge₀.₂₅ and 12 Å of amorphous SiO₂, with no vacuum. In the plane the Si₀.₇₅Ge₀.₂₅ has r²SCAN's lattice constant of Si (a = 5.444 Å). The alloy is ordered, but its atoms that bond to the film's anions are all Si, and so are those that bear H. Its band edges are those of a 16-atom cell of another order, which in r²SCAN lay within 0.06 eV (about 10% of the gap) of the mean of six random 64-atom ones. The film is one small, fully bonded network of about 2.2 g/cm³, which stands in for the glass. The channel's atoms with one, two and three bonds to O number 2, 5 and 2 at interface 1, and 2, 5 and 0 at interface 2. The cell has the bonds of a model of SiO₂ on Si(001). That is one of 48 networks that were annealed by switching bonds under a model of springs, with six H atoms on chosen sorts of site. The learned potential PET-MAD relaxed the lowest, and r²SCAN chose among eight for a low energy, a clean gap, a small field in the channel and a usual density. The cell was aged until 47 anneals and pushes with PET-MAD proposed nothing that r²SCAN put 0.01 eV lower. r²SCAN then relaxed its atoms and its period. A real interface has many local structures, and this is only one. The disorder of so small a cell leaves a built-in field of about 0.5 V/nm in the film, in HSE06, which shifts its levels with depth. The alloy's order has two planes of pure Si and two of half Ge in turn, which a trend with depth will follow. The three planes beside interface 2 have no Ge.", "method": "Plane-wave PAW DFT in our DFT code, with waves that fade out about a cutoff of 510 eV and end at 561, the one k-point (¼, ¼, ¼) and 0.01 eV of Gaussian smearing. The meta-GGA r²SCAN and the screened hybrid HSE06 each relaxed all the atoms, at a fixed lattice. The learned potential PET-MAD, which knows no charge, relaxed 12 starts of the bare defect and 15 with the passivant, and proposed their forms. Rough neutral single points, and then the relaxed states' orbitals, suggested which charges could be stable with the Fermi level between about -1.6 and 2.5 eV on HSE06's scale below. No charge past ±4 was tried, nor past ±2 in a cell that differs from the clean one only by an O atom or an added H. r²SCAN relaxed the likeliest forms, and any that were built by rule, with the charge +1, 0 or −1 when bare and 0 with the passivant. HSE06 relaxed the lowest of them, and further starts. Each charge's lowest state was then solved again with a free spin and a search for lower electronic states. A charge counts only if it stays at the defect, and its periodic images are removed by this study's own solution of Komsa and Pasquarello's model for layered dielectrics. The single points are only of the charges that HSE06 holds. So small a cell can't show a shallow level. A layer's band edges are calculated apart, in the same functional on a k-mesh, and lined up by the potential at its inner atoms. They are the bulk material's, and lack a thin layer's confinement, though a monolayer's are those of the lone sheet. A crystal's have r²SCAN's shift from spin–orbit coupling, which nothing else has, and a glass's lie in the tails of its bands. No energy has vibrations or temperature.", "known_errors": "Against 10 measured activation energies of H₂'s reaction with dangling bonds and of the H's loss, with zero-point terms, HSE06 was 0.35 eV off on average (16% of their size). That missed our marks, but beat predicting no change between like cases. The others' mean misses were: HISS 0.36 eV (17%), r²SCAN 0.39 eV (18%). At the Si and Ge of a channel, its barriers counted from H₂ in the gas were on average 0.33 eV too low (21%), and its energies to free an H atom 0.48 eV too high (18%). Some of the measured barriers count from H₂ dissolved in the oxide, which could move that first error by 0.1 eV (6%) either way. Those are all in Si, SiGe, SiC or SiO₂, and no other material's, passivant's or step's energy was checked. r²SCAN's anharmonic X–H stretches were on average 2.6% from 12 measured ones, some of them on free surfaces. That failed our check, as it did no better between like cases than predicting no change. Against 10 measured levels of dangling bonds at Si and SiC under SiO₂, HSE06 was 0.58 eV off on average (28% of the gap). That failed our check, as it did no better between like cases than predicting no change. On Si its +1/0 levels were on average 0.31 eV too low (28%), and its 0/−1 levels 0.13 eV too high (12%). On SiC those of a C adatom over a second-layer C, which may not be the measured centre, were 2.01 eV too high (62%). Against 46 measured levels of main-group defects in bulk crystals, placed in the middle of such stacks' channels, HSE06 gave a value for 43, and was 0.13 eV off on average (7% of the gap). That missed our marks, but beat predicting no change between like cases. Against 24 measured levels of transition metals placed likewise, HSE06 was 0.18 eV off on average (13% of the gap). That passed our check. Against 9 measured levels in insulators, which are less surely assigned, HSE06 gave a value for 7, and was 0.54 eV off on average (8% of the insulator's calculated gap), mostly too low. That missed our marks, but beat predicting no change between like cases. Against 36 measured valence offsets at insulators, HSE06 was 0.73 eV off on average (36% of their size), mostly too low. That missed our marks, but beat predicting no change between like cases. HSE06's isotropic hyperfine couplings were a median of 22% from 9 measured ones. That missed our marks, but beat predicting no change between like cases. A 4×4 k-mesh moved r²SCAN's formation energies of seven defects by up to 0.03 eV (about 1%) in a stack on Si that is 12 Å wide, and a Si vacancy's by 0.18 eV (about 5%) in one of 11 Å. The search for forms had one round unless the method says two, and it can miss a lower one, above all in a glass. After one round, a harder search put some charge over 0.1 eV lower in r²SCAN in 18 of 70 random defects, by 0.55 eV on average (19% of those formation energies) and up to 1.3. After two, a third round did so in 8 of 50 others, by 0.47 eV on average (23% of those formation energies) and up to 1.0. A state with fewer than two unpaired electrons had our DFT code's light search for lower electronic states, and its standard one lowered none of 180 such states. In 139 defects, VASP's r²SCAN levels on the same structures differed by 0.02 eV on average (0.8% of the first layer's HSE06 gap). In 73 cases drawn at random, a wider search from another seed found a passivated form over 0.1 eV lower in r²SCAN for 21, by up to 3.44 eV (74% of its binding energy). In 69 cases, VASP's r²SCAN binding energy on the same structures differed by 0.03 eV on average (0.5%).", "notes": ["Bare: At a level outside the gap of Si₀.₇₅Ge₀.₂₅, one of the two charges would in time give its carrier to those bands. It stays at the defect here, since this thin cell's gap is wider or its own atoms hold it.", "With the passivant: No other charge was run, as no form had an orbital at the defect that could take one in that range. This cell can't show a shallow level."], "conventions": "Edges, levels and orbitals count from each functional's own valence edge of Si₀.₇₅Ge₀.₂₅, where that layer comes nearest to the bare defect. A built-in field makes that edge vary with depth, which moves any energy that changes the charge. A binding energy is what it takes to remove the passivant, and a reaction energy is negative where passivation gives energy off. A solid element has its r²SCAN structure, a dense k-mesh, and no spin unless it's Cr, Mn, Fe, Co or Ni. An energy at an edge or at mid-gap has the Fermi level there in Si₀.₇₅Ge₀.₂₅, and each defect in its lowest held charge. Atoms keep their numbers in the clean stack, added ones follow those, and z runs across the layers. Each near atom is at its periodic image nearest the defect, so a bond may cross the cell's edge. An IAO charge is an atom's charge in our DFT code's intrinsic atomic orbitals.", "band_edges_eV": {"HSE06": {"Si₀.₇₅Ge₀.₂₅": {"valence": 0.0, "conduction": 0.91}, "amorphous SiO₂": {"valence": -3.74, "conduction": 3.73}}, "HISS": {"Si₀.₇₅Ge₀.₂₅": {"valence": 0.0, "conduction": 1.17}, "amorphous SiO₂": {"valence": -4.27, "conduction": 4.28}}, "TASK": {"Si₀.₇₅Ge₀.₂₅": {"valence": 0.0, "conduction": 0.84}, "amorphous SiO₂": {"valence": -3.57, "conduction": 4.93}}, "r²SCAN": {"Si₀.₇₅Ge₀.₂₅": {"valence": 0.0, "conduction": 0.57}, "amorphous SiO₂": {"valence": -3.14, "conduction": 3.22}}, "G₀W₀ from HSE06, in the bulk crystal, on HSE06's scale, with no like correction to the defect's levels": {"known_error": "G₀W₀'s edges aren't shown to be better than the hybrids'. It has no vertex terms or vibrations, its gap of Si is 1.41 eV, or 26% over the 1.12 measured at room temperature, and a start from r²SCAN made seven crystals' gaps 6 to 15% narrower.", "Si₀.₇₅Ge₀.₂₅": {"valence": -0.55, "conduction": 0.63}}}, "reaction_energy_at_mid-gap_eV": {"exchanging atoms with black P and Si": {"HSE06": -1.51, "HISS": -1.55, "r²SCAN": -1.44}}, "effect on the gap of Si₀.₇₅Ge₀.₂₅": {"bare, it has a deep level in the gap; with the passivant, it is neutral across the gap": ["HSE06", "HISS", "r²SCAN"]}, "lowest_held_charges_as_the_Fermi_level_rises_through_that_gap": {"bare": {"HSE06": ["0", "−1"], "HISS": ["0", "−1"], "TASK": ["0", "−1"], "r²SCAN": ["0", "−1"]}, "passivated": {"HSE06": ["0"], "HISS": ["0"], "r²SCAN": ["0"]}}, "charge_transition_levels_eV": {"bare": {"+1/0": {"HSE06": -0.12, "HISS": -0.05, "TASK": -0.42, "r²SCAN": -0.34}, "0/−1": {"HSE06": 0.79, "HISS": 1.11, "TASK": 0.63, "r²SCAN": 0.56}}, "passivated": "No deep level was found."}, "agreement_of_the_functionals": {"all_give_the_reaction_with_the_elements_one_sign": true, "all_give_one_effect_on_the_gap": true}, "bare_at_mid-gap_in_HSE06": [{"charge": "0", "net_spin_moment_mu_B": 1, "atoms": [{"atom": "Si102", "bonds_angstrom": {"Si94": 2.317, "Si97": 2.336, "Ge91": 2.355}, "bond_angles_degrees": [108.2, 108.4, 113.1], "iao_charge": -0.09, "iao_charge_in_the_clean_stack": 0.02}], "largest_move_of_a_host_atom_angstrom": {"within 5 Å": 0.11, "beyond": 0.06}, "hirshfeld_spins": {"Si102": 0.57}, "hyperfine_couplings_MHz": [{"atom": "Si102", "isotope": "Si-29", "isotropic": -332.4, "principal_values": [-475.3, -261.7, -260.3]}, {"atom": "Si81", "isotope": "Si-29", "isotropic": -33.1, "principal_values": [-42.6, -29.4, -27.5]}, {"atom": "Si86", "isotope": "Si-29", "isotropic": -21.9, "principal_values": [-31.5, -17.6, -16.7]}, {"atom": "Si97", "isotope": "Si-29", "isotropic": -15.6, "principal_values": [-22.4, -13.3, -11.1]}], "localised_orbitals": [{"eV": -0.49, "spin": "up", "filling": 1.0, "share_on_the_near_atoms": 0.43, "largest_shares": {"Si102": 0.21, "Ge91": 0.04, "Si81": 0.04, "Si94": 0.03}}, {"eV": 1.13, "spin": "down", "filling": 0.0, "share_on_the_near_atoms": 0.51, "largest_shares": {"Si102": 0.27}}], "included_correction_for_periodic_images_eV": 0.0}], "passivated_in_HSE06": [{"charge": "0", "net_spin_moment_mu_B": 0, "atoms": [{"atom": "P209", "bonds_angstrom": {"Si97": 2.253, "Si94": 2.276, "Ge91": 2.347}, "bond_angles_degrees": [102.0, 102.2, 108.2], "iao_charge": -0.29}], "new_bonds_angstrom": {"Ge91–P209": 2.35, "Si94–P209": 2.28, "Si97–P209": 2.25}, "largest_move_of_a_host_atom_angstrom": {"within 5 Å": 0.26, "beyond": 0.11}, "included_correction_for_periodic_images_eV": 0.0, "near_atoms_angstrom": {"P209": [0.0, 0.0, 0.0], "Si97": [1.57, -1.58, 0.35], "Si94": [-1.46, -1.08, -1.37], "Ge91": [1.16, 1.59, -1.28], "O197": [1.1, -2.37, 1.67], "O152": [-2.36, 0.7, 2.08], "O108": [3.07, -0.95, 0.34], "O107": [1.86, -2.71, -0.77], "O191": [-0.33, 2.66, 2.13], "Si101": [-2.6, -2.58, 0.07], "Si81": [2.52, 0.3, -2.72], "Si125": [-1.9, 2.25, 2.32], "Si86": [-0.33, -2.48, -2.86], "O171": [-3.11, -1.74, 1.37], "Si85": [-2.92, 0.37, -2.55], "Si99": [2.77, 2.79, 0.05], "Si88": [-0.28, 3.03, -2.56]}}], "run_times": ["r²SCAN relaxation in our DFT code, 10 runs (207 to 208 atoms): 37 to 158 s each on 16 vCPUs (AMD EPYC).", "search of the defect's forms with the learned potential PET-MAD, 2 runs (207 atoms): 171 to 181 s each on 16 vCPUs (AMD EPYC).", "r²SCAN single point with a search for lower states in our DFT code, 4 runs (207 to 208 atoms): 97 to 159 s each on 16 vCPUs (AMD EPYC).", "r²SCAN rough single points on the proposed forms in our DFT code, 3 runs (207 atoms): 13 to 108 s each on 16 vCPUs (AMD EPYC, Intel Xeon).", "HSE06 relaxation in our DFT code, 4 runs (207 to 208 atoms): 185 to 458 s each on 16 vCPUs (AMD EPYC).", "HSE06 single point with a search for lower states in our DFT code, 2 runs (207 to 208 atoms): 31 to 34 s each on one H100.", "HSE06 single point with a search for lower states in our DFT code, 3 runs (207 atoms): 29 to 36 s each on one H200.", "HISS single point with a search for lower states in our DFT code, 4 runs (207 to 208 atoms): 46 to 76 s each on one H200.", "TASK single point with a search for lower states in our DFT code, 4 runs (207 to 208 atoms): 89 to 155 s each on 16 vCPUs (AMD EPYC).", "r²SCAN relaxation in our DFT code (207 atoms): 14 s on one H100.", "r²SCAN single point with a search for lower states in our DFT code (207 atoms): 10 s on one H100.", "HSE06 relaxation in our DFT code (207 atoms): 15 s on one H100.", "HISS single point with a search for lower states in our DFT code (207 atoms): 45 s on one H100."]}